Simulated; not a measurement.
{"formula": "Li3N", "space_group": "P6/mmm", "property": "how the gap and the moments change with volume and pressure", "method": {"name": "a calculation under pressure, starting from the crystal as relaxed in PBE", "program": "our DFT code", "run_in": "PBE", "as_run": ["Our DFT code calculated the response to pressure, in PBE."], "in_general": "The crystal is held at 2% less and more volume, or 1% if its gap is narrow, with its shape and atoms relaxed, in the ground state's own method and magnetic order. The gap is that method's own, and not a hybrid's. No slope counts where the two sides differ widely, as when another band edge or spin state takes over. Our DFT code or VASP gives each cell's forces, stress, moments and levels. Our DFT code relaxes the atoms, and our own scripts do so for VASP, whose stress they correct for its cutoff. They also choose the cells and take differences."}, "notes": ["Our DFT code calculated the response to pressure, in PBE."], "structure": {"cell": {"a": 3.634, "c": 3.864}, "sites": [["Li", "1a", 0, 0, 0], ["Li", "2d", "1/3", "2/3", 0.5], ["N", "1b", 0, 0, 0.5]], "relaxed_in": "PBE", "starting_structure": "a measured one from the Crystallography Open Database"}, "values": {"gap's_slope_with_the_logarithm_of_the_volume_in_eV": -2.66, "gap's_slope_with_pressure_in_meV_per_GPa": 49.9, "least_direct_gap's_slope_with_the_logarithm_of_the_volume_in_eV": -2.9, "growth_of_the_moments_for_1%_more_volume_in_%": null, "bulk_modulus_under_hydrostatic_pressure_in_GPa": 53}, "notes_on_the_results": {"notes": ["Under pressure: with 2% less and more volume (steps of 0.02 in ln V), and the shape and atoms relaxed, the pressure changes by +1.10 and −1.02 GPa, which is a bulk modulus of 53.2 GPa. Each 1% of volume changes a by 0.33% and c by 0.34%.", "The PBE gap changes by +54 meV when squeezed and by −53 meV when stretched, so dE/d ln V is −2.66 eV and dE/dP is 49.9 meV per GPa.", "The least direct gap changes by +58 meV when squeezed and by −58 meV when stretched, so its dE/d ln V is −2.90 eV and its dE/dP is 54.5 meV per GPa."]}, "run_times": {"this_calculation": ["Our DFT code, PBE relaxation in a fixed cell, 5 runs (4 atoms, 10×10×10 k-mesh, 1 step): 1 to 3 s each on 4 vCPUs (Intel Xeon), summing to 7 s.", "Our DFT code, PBE single point with band energies, 3 runs (4 atoms, 294 k-points, bands at 58 k-points): 2 s each on 4 vCPUs (Intel Xeon), summing to 6 s.", "Together these used 52 vCPU-seconds."]}}